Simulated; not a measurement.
{"formula": "ThCu2P2", "space_group": "P-3m1", "property": "dielectric response", "method": {"name": "r²SCAN perturbation theory, at 0 K", "program": "dft"}, "notes": ["Our six compounds of Cu had electronic permittivities 15 to 38% too high.", "The indices and the reflectance, at normal incidence, hold well below the gap and above the vibrations, and the polarisability is by Clausius and Mossotti's relation. A single permittivity is a mean over directions, and the single index and the reflectance follow from the mean electronic permittivity. The principal indices are listed lowest first, and the birefringence is their spread.", "Tensors have x along a and y in the plane of a and b, and a Born tensor is that of the atom at its site's listed position, with a row for each direction of the field.", "The listed frequencies are harmonic, at Γ and transverse, with each degenerate set given once. Stability away from Γ wasn't calculated.", "The values leave out spin–orbit coupling.", "The remaining notes are on the crystal's structure and ground state.", "A real form can lie above another if it is made at high pressure or temperature. DFT can also misrank two forms, as r²SCAN puts rutile above anatase, and hcp Co above bcc."], "caution": "Some of these results are doubtful; see the notes after them.", "values": {"static_permittivity": 29.7, "electronic_permittivity": 20.9, "ionic_permittivity": 8.84, "refractive_index": 4.57, "principal_refractive_indices": [4.463, 4.463, 4.772], "birefringence": 0.309, "reflectance_below_the_gap": 0.411, "electronic_polarisability_Å3_per_formula_unit": 18.7, "static_permittivity_tensor": [[30.2, 0, 0], [0, 30.2, 0], [0, 0, 28.7]], "electronic_permittivity_tensor": [[19.9, 0, 0], [0, 19.9, 0], [0, 0, 22.8]], "born_charges_e": [{"site": "Th", "mean": 5.69, "tensor": [[5.64, 0, 0], [0, 5.64, 0], [0, 0, 5.8]]}, {"site": "Cu", "mean": 0.22, "tensor": [[0.32, 0, 0], [0, 0.32, 0], [0, 0, 0.04]]}, {"site": "P", "mean": -3.07, "tensor": [[-3.14, 0, 0], [0, -3.14, 0], [0, 0, -2.94]]}], "infrared_active_frequencies_cm-1": [104, 154, 248, 269], "permittivity_that_each_adds": [2.74, 0.32, 4.11, 1.66], "other_optical_frequencies_cm-1": [85, 129, 278, 336], "highest_polar_longitudinal_frequency_cm-1": 297}, "structure": {"cell": {"a": 4.008, "c": 6.491}, "sites": [["Th", "1a", 0, 0, 0], ["Cu", "2d", "1/3", "2/3", 0.3642], ["P", "2d", "1/3", "2/3", 0.7312]], "relaxed_in": "r²SCAN", "starting_structure": "a measured one from the Crystallography Open Database"}, "ground_state": {"method": "r²SCAN", "program": "dft", "energy_above_hull_meV_per_atom": 27, "magnetic_order": "none"}, "notes_on_the_results": {"notes": ["The k-mesh may be coarse for the vibrations. It wasn't refined further, since a small error in their forces would change the static permittivity by under 4%.", "The least direct gap is only 0.70 eV in r²SCAN, whose gaps are usually too narrow, so the electronic permittivity and the figures that grow with it may be too large. In our tests r²SCAN's ε∞ was 7% above measurement in GaAs, but 29% in Cu₂O, whose band edge has d states.", "Of the 8.84 that the ions add to the mean permittivity, 4.11 comes from the vibration at 248 cm⁻¹ (kinetic energy 84% P and 11% Cu), 2.74 from that at 104 cm⁻¹ (59% Cu and 40% Th) and 1.66 from that at 269 cm⁻¹ (85% P and 10% Th). The polar vibrations' mean frequency, weighted by what each adds and taken over inverse squares, is 157 cm⁻¹.", "The lowest optical vibration's kinetic energy is 89% Cu and 11% P, and the highest one's 98% P.", "With so narrow a gap the electronic permittivity can be far off.", "The structure's symmetry forbids piezoelectricity.", "The remaining notes are on the crystal's structure and ground state.", "The crystal lies 27 meV per atom above another structure of this formula, one from Alexandria in space group Pnma.", "In r²SCAN, a gap as narrow as this crystal's is often half the real one, or less."], "on_the_method": {"known_error": "In our tests against measurements, in r²SCAN, electronic permittivities over 5, in transition metals' compounds, were typically 16% too high (12 crystals), and static ones from 20 to 40 were 16% off (20, mostly measured at room temperature)."}}, "run_times": {"this_property": ["r²SCAN DFPT Γ-point phonons, permittivity and Born charges with their ground state (5 atoms, 450 k-points, further k-points of its own for the field's response): 24 s on 16 vCPUs (AMD EPYC)."]}}